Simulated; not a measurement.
{"formula": "LiMnFeO4", "space_group": "Imma", "property": "refractive index and optical absorption", "method": {"name": "r²SCAN+U by independent particles, moved to HSE06's gap, without excitons, local fields, phonons or spin–orbit coupling", "program": "dft", "known_error": "We have no test on magnets, and in our tests on 54 other crystals with direct gaps over 1.2 eV, it missed the refractive index measured below the gap by 3% on average."}, "notes": ["In a magnet one shift for all transitions is crude, and those within an ion's own shell, which colour many such crystals, are missing.", "The onsets share the error of HSE06's gap. In our tests on 44 magnetic insulators of 3d metals, HSE06 missed the measured gap, mostly an edge of absorption, by 0.7 eV on average, and was usually too wide.", "Coordinates of k are in the reciprocal axes of the conventional cell.", "The remaining notes are on the crystal's structure and ground state.", "In our tests on oxides, the gap in r²SCAN with a U missed measured ones by 0.5 eV on average, and was about as often too wide as too narrow.", "r²SCAN+U can choose the wrong magnetic order, or give one to a crystal that really has none."], "values": {"refractive_index_at_long_wavelengths": 2.22, "electronic_permittivity": 4.94, "refractive_index_at_589_nm": 2.34, "refractive_index_at_589_nm_by_polarisation": {"along a": 2.39, "along b": 2.27, "along c": 2.35}, "birefringence_at_long_wavelengths": 0.094, "birefringence_at_589_nm": 0.113, "abbe_number": null, "onset_of_direct_absorption_at_1_per_μm_eV": 3.57, "onset_above_band_gap_eV": 1.31, "onset_of_direct_absorption_at_10_per_μm_eV": 3.72, "direct_absorption_at_589_nm_per_μm": 0, "efficiency_of_an_ideal_solar_cell_0.5_μm_thick_by_direct_absorption_percent": 0.6}, "structure": {"cell": {"a": 5.757, "b": 5.905, "c": 8.33}, "sites": [["Li", "4e", 0, 0.25, 0.6148], ["Mn", "4c", 0.25, 0.25, 0.25], ["Fe", "4a", 0, 0, 0], ["O", "8h", 0, 0.0335, 0.2451], ["O", "8i", 0.2334, 0.25, 0.0223]], "relaxed_in": "r²SCAN+U (U = 1.7 eV on Mn and 2.5 eV on Fe)", "starting_structure": "a calculated one from the Materials Project"}, "ground_state": {"method": "r²SCAN+U", "program": "dft", "energy_above_hull_meV_per_atom": 19, "magnetic_order": "ferrimagnetic"}, "notes_on_the_results": {"notes": ["Every transition is moved up by 1.02 eV, which makes the least direct gap 3.14 eV, as in HSE06. The band gap in HSE06 is 2.26 eV, and without a phonon or the flip of a spin nothing is absorbed between the two.", "The transition across r²SCAN+U's least direct gap, at the zone-boundary point k = (0, 0, 1), is forbidden or nearly so: its Kane energy 2|p|²/m is under 0.01 eV. The first transition at that point whose mean Kane energy is 1 eV or more lies 1.13 eV higher.", "Direct absorption that is under 1 per μm, but can still matter in a thick piece, begins at the least direct gap of 3.14 eV.", "The polarisations' onsets lie close together: their spread, from where one reaches 1 per μm to where all do, is 0.07 eV.", "Up to 10 eV, the mean ε₂, smoothed by 0.1 eV, has peaks of 5.4 at 5.0 eV and 8.0 at 5.9 eV.", "The mean index rises by 0.0954 from 656 to 486 nm, for an Abbe number of 14.0, which doesn't count, since with the flip of a spin the crystal could absorb some of that light across its band gap.", "Sunlight (AM1.5G) offers 9.6 mA/cm² above the band gap of 2.26 eV, of which a film 500 nm thick on a mirror, with no reflection at its front, absorbs 0.4 by direct transitions. With only the radiative loss of a perfect absorber with that gap, a film's efficiency would be 0.6%."]}, "run_times": {"this_property": ["HSE06 single point with band energies (14 atoms, 48 k-points, bands at 5 k-points, spin-polarised): 20 s on 16 vCPUs (AMD EPYC).", "r²SCAN+U single point with independent-particle optics (14 atoms, 300 k-points, 150-point k-mesh for the optics, 115 bands, k·p interpolation between the k-points, spin-polarised): 92 s on 16 vCPUs (Intel Xeon).", "r²SCAN+U single point with independent-particle optics (14 atoms, 300 k-points, 1 k-point for the optics, 39 empty bands, spin-polarised): 36 s on 16 vCPUs (Intel Xeon).", "Together these used 39 vCPU-minutes."]}}